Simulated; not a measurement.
{"formula": "NbAuAl", "space_group": "I4mm", "property": "electric field gradients and quadrupole couplings", "method": {"name": "r²SCAN", "program": "dft", "known_error": "These runs use's own PAW data, which differ from the ground state's."}, "notes": ["The gradients are for atoms at rest. Vzz is the tensor's principal value of largest size. A coupling is the size of eQVzz/h, for the isotope's tabulated quadrupole moment Q (Stone, IAEA, INDC(NDS)-0833, 2021).", "Spin–orbit coupling is left out, which can move the gradients at and beside Au. In our tests it moved some heavy elements' by next to nothing, and Bi's in Bi₂Se₃ by over half."], "caution": "Some of these results are doubtful; see the notes after them.", "values": {"sites": {"Nb": {"Vzz_1e21_V_per_m2": 5.18, "asymmetry": 0.0, "isotope": "93Nb", "quadrupole_coupling_size_MHz": 40.1, "highest_NQR_line_MHz": 6.69}, "Au": {"Vzz_1e21_V_per_m2": -7.75, "asymmetry": 0.0, "Vzz_axis": "along c", "isotope": "197Au", "quadrupole_coupling_size_MHz": 102, "highest_NQR_line_MHz": 51.2}, "Al": {"Vzz_1e21_V_per_m2": -1.07, "asymmetry": 0.0, "isotope": "27Al", "quadrupole_coupling_size_MHz": 3.79, "highest_NQR_line_MHz": 1.14}}}, "structure": {"cell": {"a": 2.992, "c": 11.097}, "sites": [["Nb", "2a", 0, 0, 0], ["Au", "2a", 0, 0, 0.3158], ["Al", "2a", 0, 0, 0.6681]], "relaxed_in": "r²SCAN", "starting_structure": "a calculated one from the Alexandria database"}, "ground_state": {"method": "r²SCAN", "program": "dft", "energy_above_hull_meV_per_atom": 70, "magnetic_order": "none"}, "notes_on_the_results": {"notes": ["By Löwdin's projections in the DFT code, Au's d orbitals hold 9.56 electrons, and dxy + dx²−y² − (dxz + dyz)/2 − dz² is +0.02, with z along the axis of Vzz. These counts move charge from anions to cations, so they compare only between sites with like neighbours, and to about 0.03 electron. A positive imbalance makes Vzz more positive, but uneven p orbitals, which aren't counted, often outweigh it.", "The gradient at Au is less sure than the known error says. Those of linear gold(I) were 11 to 38% too small, and those of square-planar gold(III) up to 1.9 mm/s off, most of all where the measured one is near zero.", "At Nb and Al, a coarser mesh of k-points may change the gradient by up to a quarter, or by 0.04 × 10²¹ V/m² where it is small."]}, "run_times": {"this_property": ["r²SCAN single point with electric field gradients (3 atoms, 21,600 k-points): 2.4 min on 4 vCPUs (Intel Xeon).", "r²SCAN single point with electric field gradients on a coarser k-mesh as a check (3 atoms, 8,000 k-points): 17 s on 4 vCPUs (Intel Xeon).", "r²SCAN single point (3 atoms, 4,096 k-points): 30 s on 4 vCPUs (Intel Xeon).", "Together these used 13 vCPU-minutes."]}}